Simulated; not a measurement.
{"formula": "Mg3WN4", "space_group": "Pmn2_1", "property": "point defect", "of": {"defect": "N vacancy", "site": ["N", "2a", 0, 0.1361, 0.5978]}, "method": {"name": "r²SCAN supercell at one k-point, searched from several starting structures in PBEsol, corrected for its size, and set against HSE06's band edges", "program": "VASP 6.6.1, with our DFT code for the band edges and the permittivity, and pydefect 0.10.1 for the correction", "known_error": "Seven anion vacancies' levels were 0.6 eV from measured ones on average; formation energies were 0.5 eV off for Schottky and Frenkel pairs, nearly all in halides, and a like calculation of neutral oxygen vacancies was 0.8 eV off."}, "notes": ["The remaining notes are on the crystal's structure and ground state.", "The gap in r²SCAN is typically 20 to 30% too narrow, by our tests."], "caution": "Some of these results are doubtful; see the notes after them.", "values": {"host_band_gap_eV": 4.83, "stable_charges": [2, 1, 0, -1, -2], "further_charges_may_be_stable": true, "transition_levels": [{"charges": "+2/+1", "above_valence_band_eV": 0.66, "below_conduction_band_eV": 4.16}, {"charges": "+1/0", "above_valence_band_eV": 3.22, "below_conduction_band_eV": 1.6}, {"charges": "0/-1", "above_valence_band_eV": 3.85, "below_conduction_band_eV": 0.98}, {"charges": "-1/-2", "above_valence_band_eV": 4.64, "below_conduction_band_eV": 0.19}], "formation_energy_with_fermi_level_at_valence_band_top_eV": {"+3": -0.74, "+2": -1.2, "+1": -0.54, "0": 2.69, "-1": 6.54, "-2": 11.17, "-3": 16.47}, "formation_energy_with_fermi_level_in_mid_gap_eV": 1.88, "growth_for_these_energies": {"favours_the_defect": "most", "chemical_potentials_from_elements_at_0_K_eV": {"N": -1.85}, "in_equilibrium_with": ["solid Mg₃N₂ from the Materials Project", "solid MgWN₂ (structure by analogy)"]}, "opposite_growth": {"chemical_potentials_from_elements_at_0_K_eV": {"N": -1.03}, "in_equilibrium_with": ["N₂ gas at 1000 K and 1 bar"], "adds_to_formation_energy_eV": 0.82}, "unpaired_electrons": {"+2": 1, "+1": 0, "0": 1, "-1": 2, "-2": 1}, "capture_of_a_carrier": {"charge_before": 0, "captures": "hole", "zero_phonon_line_eV": 3.22, "relaxation_energy_eV": 0.59, "mean_phonon_energy_meV": 74, "huang_rhys_factor": 8.0, "classical_barrier_to_nonradiative_capture_eV": 2.96, "emission_peak_if_radiative_eV": 2.64, "emission_width_at_300_K_eV": 0.52}}, "structure": {"cell": {"a": 6.734, "b": 5.821, "c": 5.243}, "sites": [["Mg", "2a", 0, 0.1622, 0], ["Mg", "4b", 0.2477, 0.3312, 0.4994], ["W", "2a", 0, 0.8295, 0.4911], ["N", "2a", 0, 0.1361, 0.5978], ["N", "2a", 0, 0.8271, 0.1378], ["N", "4b", 0.2308, 0.6772, 0.5986]], "relaxed_in": "r²SCAN", "starting_structure": "a calculated one from the Open Quantum Materials Database"}, "ground_state": {"method": "r²SCAN", "program": "our DFT code", "energy_above_hull_meV_per_atom": 0, "magnetic_order": "none"}, "notes_on_the_results": {"notes": ["Charges from +3 to −3 were calculated, in a supercell of 64 atoms whose images lie 10.3 Å apart. There, at one mean-value k-point, away from Γ, VASP relaxed 19 defect structures with PBEsol, and then, with r²SCAN, the best at each charge that the defect held. A relaxation stops, often at its first step in the second functional, once it is predicted to gain under 4 meV more in the first or 8 meV in the second, and that gain is counted. One that runs out of steps may have up to 50 meV left. The size correction (after Kumagai and Oba) uses a static permittivity of 8.0 to 9.9 by axis. Of three sites it is on the one that is lowest at a charge of +3, by 0.01 and 0.16 eV in PBEsol. Its other charges were started only there, and on another site its levels may differ.", "Aligned by the mean electrostatic potential, HSE06's valence-band top lies 0.54 eV below r²SCAN's, and its conduction-band bottom 0.21 eV above r²SCAN's, whose gap is 4.07 eV with the supercell's settings. These values leave out spin–orbit coupling, which narrows the ground state's gap by 0.06 eV. Unless it is said below, a deep level stays put while those edges move, so its depth changes by that edge's shift.", "At a charge of +2, with one unpaired electron and 71% of the atoms' spin on one W, its nearest W (at first 1.87 Å away) moves about 0.05 Å outwards, and its 3 nearest Mg (at first 2.08 to 2.11 Å away) move by 0.3 to 0.5 Å outwards. At a charge of +1, its nearest W (at first 1.87 Å away) moves about 0.05 Å outwards, and its 3 nearest Mg (at first 2.08 to 2.11 Å away) move about 0.1 Å outwards. At a charge of 0, with one unpaired electron and 65% of the atoms' spin on one W, its nearest W (at first 1.87 Å away) moves about 0.05 Å inwards, and its 3 nearest Mg (at first 2.08 to 2.11 Å away) move by under 0.05 Å on average. At a charge of −1, with two unpaired electrons and 68% of the atoms' spin on one W, its nearest W (at first 1.87 Å away) moves about 0.1 Å inwards, and its 3 nearest Mg (at first 2.08 to 2.11 Å away) move about 0.05 Å inwards. At a charge of −2, with one unpaired electron and 71% of the atoms' spin on one W, its nearest W (at first 1.87 Å away) moves about 0.15 Å inwards, and its 3 nearest Mg (at first 2.08 to 2.11 Å away) move about 0.1 Å inwards.", "At a charge of 0 the defect can capture a hole from the valence-band top, which frees 3.22 eV. The atoms then move, by 1.7 amu^½ Å in mass-weighted distance, and give 0.59 eV to phonons, so the emission peaks at 2.64 eV. Of that relaxation, 0.21 eV is the correction for the cell's size, mostly for the ions' polarisation beyond it. The motion and its forces are only those within the cell. By the forces that set off that motion, the phonons' mean energy is 74 meV, and so the Huang–Rhys factor is 8.0. That makes the band 0.49 eV wide at half its height in the cold, and 0.52 eV at 300 K. The two states' parabolas cross 3.0 eV up, which is the classical barrier to capture without light. Any error in HSE06's gap passes into these energies. Stiff modes rule the phonons' mean energy, so the Huang–Rhys factor is a lower bound. In our tests in GaN, this method's emission peaks were 0.15 to 0.9 eV too low.", "That near the conduction-band bottom, and at so high a charge, (−1/−2) may not lie in the gap at all, given the error of the correction for the cell's size.", "A separate search, for the crystal's doping limits, found this defect lower, with a formation energy at the valence-band top of −0.86 eV at a charge of +1 and 6.24 eV at −1, though perhaps on another site. So a stable charge or a level may be missing or wrong here.", "N₂ is taken as no richer than at 1000 K and 1 bar, and all else is at 0 K. With the Fermi level less than 0.60 eV above the valence-band top its energy is below zero, so it would form until it had pushed the Fermi level back.", "At a charge of −3, where it isn't stable, the last carriers may be the band's own, which only so small a cell holds near the defect. The size correction reaches 2.1 eV, so the energy at a charge of +3 and −3 is less sure. The level (−1/−2) lies inside r²SCAN's own conduction band, and would leave the gap if it moved with that edge to HSE06's. By this method, the last electron at a charge of −2 is bound hardly more deeply, if at all, than one that traps itself in the perfect crystal, which gains 0.37 eV with its self-interaction avoided. So it may belong or pass to the host, and that charge may not be stable. Each charge's spin was chosen at a k-point that splits degenerate levels, and in PBEsol unless another came close there, so a higher one may be the true one. HSE06 often makes so wide a gap too narrow, by a few tenths of an eV or, in the widest, by over 2 eV, so levels may lie further from one edge or both than is given, and one just inside the true gap may be missed. The edges' error also passes into the formation energies of charged states, and of those with a shallow or localised carrier."]}, "run_times": {"this_property": ["Our DFT code, r²SCAN single point (16 atoms, 48 k-points): 9 s on 4 vCPUs (Intel Xeon 6975P-C).", "Our DFT code, HSE06 single point with band energies (16 atoms, 36 k-points, bands at 8 k-points): 68 s on 16 vCPUs (AMD EPYC).", "Our DFT code, r²SCAN single point with band energies (16 atoms, 108 k-points, bands at 4 k-points): 16 s on 4 vCPUs (Intel Xeon 6975P-C).", "Our DFT code, r²SCAN DFPT Γ-point phonons, permittivity and Born charges with their ground state (16 atoms, 48 k-points, further k-points of its own for the field's response): 95 s on 4 vCPUs (Intel Xeon Platinum 8488C).", "pydefect, finite-size charge corrections, 27 runs: 2 to 4 s each on 4 vCPUs, summing to 62 s.", "Its runs, timed or not, include those on the perfect crystal, and any on an element, but not those behind its hull of competing phases."]}}